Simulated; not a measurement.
{"formula": "SrPbCdO4", "space_group": "P2/m", "property": "band gap", "method": {"name": "HSE06, without phonons or spin–orbit coupling, but for the values that name the coupling", "program": "dft", "known_error": "In our tests on 31 oxides and halides of Zn, Cd, Ga, In, Ge, Sn or Sb, HSE06's gap was nearly always narrower than the measured one, by 0.55 eV on average."}, "notes": ["The change that spin–orbit coupling makes to the gap is from HSE06 made self-consistent with it.", "Coordinates of k are in the reciprocal axes of the conventional cell."], "values": {"band_gap_eV": 2.08, "gap_type": "indirect", "valence_top_at": "zone-boundary point k = (0, 0.5, 0)", "conduction_bottom_at": "Γ", "least_direct_gap_eV": 2.29, "least_direct_gap_at": "Γ", "band_gap_with_spin_orbit_eV": 2.08, "least_direct_gap_with_spin_orbit_eV": 2.29}, "structure": {"cell": {"a": 5.896, "b": 3.402, "c": 10.119, "beta": 91.16}, "sites": [["Sr", "2m", 0.0698, 0, 0.6869], ["Pb", "1b", 0, 0.5, 0], ["Pb", "1h", 0.5, 0.5, 0.5], ["Cd", "2m", 0.4352, 0, 0.1716], ["O", "2m", 0.234, 0, 0.9485], ["O", "2m", 0.2622, 0, 0.4631], ["O", "2n", 0.1589, 0.5, 0.189], ["O", "2n", 0.3823, 0.5, 0.7027]], "relaxed_in": "r²SCAN", "starting_structure": "a calculated one, made by putting other elements into a structure from the Materials Project or the Crystallography Open Database and relaxing it with the learned potential PET-OMat"}, "ground_state": {"method": "r²SCAN", "program": "dft", "energy_above_hull_meV_per_atom": 23, "band_gap_eV": 1.32, "band_gap_with_spin_orbit_eV": 1.33, "magnetic_order": "none"}, "run_times": {"this_property": ["HSE06 single point with band energies, 2 runs (14 atoms): 13 s (30 k-points, bands at 2 k-points) and 23 s (72 k-points, bands at 6 k-points) on 16 vCPUs.", "HSE06+SOC single point with band energies (14 atoms, 30 k-points, bands at 2 k-points): 95 s on 16 vCPUs (AMD EPYC).", "Together these used 35 vCPU-minutes."]}}